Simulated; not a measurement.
{"material": "amorphous Sn₆₀Zn₄₀ oxide", "family": "amorphous oxide semiconductors", "design": {"base": "Sn", "second": "Zn", "second_percent": 40, "third": null, "third_percent": 0, "fourth": null, "fourth_percent": 0}, "nominal_atomic_percent": {"O": 61.54, "Sn": 23.08, "Zn": 15.38}, "method": "One cell of this glass, which learned potentials quenched from the melt and DFT then relaxed. One cell's values scatter about the glass's. Springs kept the hot anions from pairing. So fast a quench leaves more disorder than a real glass has, and the composition may really crystallise or unmix. VASP then calculated the cells in r²SCAN+rVV10 at one k-point, without spin. A cell counts as relaxed if no force is over 0.15 eV/Å. A learned potential proposes how the ions follow a strain or a field, and directions in which it slides are pinned. That can leave one cell's modulus a fifth too high. The moduli are Voigt's averages, an upper bound. Neighbours are counted within 1.32 times the cation's usual distance to its three nearest anions, and their means are over the cations. The mean bond length averages each kind of bond's median. The formation energy is from the elements' crystals and molecules, whose runs had their own cutoff and k-meshes, with no correction. The electrons' responses are plain r²SCAN's. The spectrum is of independent electrons on a finer mesh, with the empty bands raised by HSE06's shift. Tauc's line is fitted where α is 30,000 to 200,000 per cm, and no gap is given where it ends well below the cells' lowest transitions. The index is at 633 nm, from ε∞ in a finite field, with that spectrum's dispersion.", "check_against_measurements": {"summary": "Against measurements on dense films and bulk glasses of oxides and oxynitrides, this method's mean error, and its root-mean-square error in a change, were: density 1% low and 5% (45 cases); Young's modulus 18% low and 21% (29 cases); index 1% high and 3% (34 cases); dielectric constant κ 3% low and 37% (76 cases); Tauc gap 13% low and 23% (31 cases, and 1 with no value). Over amorphous materials of all sorts, they were 1% high and 2% for 50 bond lengths, and 1% high and 13% for 53 coordination numbers. No formation energy or thermal conductivity was compared.", "properties": {"density": {"bar": "met", "least_change_taken_as_resolved": "12%"}, "Young's modulus": {"bar": "missed, with an error in a change of 21% (23% among films), against a bar of 11% and 64% for predicting no change", "least_change_taken_as_resolved": "26%"}, "refractive index": {"bar": "missed, with an error in a change of 4.1% among films, against a bar of 3.5% and 19% for predicting no change", "least_change_taken_as_resolved": "7%"}, "dielectric constant κ": {"bar": "missed, with an error in a change of 37% (45% among films), against a bar of 15% and 90% for predicting no change", "least_change_taken_as_resolved": "57%"}, "mean bond length": {"bar": "missed, with an error in a change of 2.7% among films, against a bar of 2% and 22% for predicting no change", "least_change_taken_as_resolved": "4%"}, "mean coordination number": {"bar": "missed, with an error in a change of 13% (15% among films), against a bar of 10% and 69% for predicting no change", "least_change_taken_as_resolved": "17%"}}}, "atoms_in_the_cell": {"O": 61, "Sn": 23, "Zn": 15}, "density_g_per_cm3": 6.323, "youngs_modulus_gpa": 132.582, "mean_coordination": 5.342, "mean_bond_length_angstrom": 2.044, "formation_energy_ev_per_atom": -1.704, "bulk_modulus_gpa": 115.556, "shear_modulus_gpa": 50.651, "failures": [], "structure_from_the_learned_potential": {"cubic_cell_side_angstrom": 10.735, "positions_angstrom": {"O": [[2.253, 5.59, 8.129], [2.227, 2.378, 2.369], [2.48, 3.089, 8.423], [3.782, 9.861, 6.766], [2.532, 4.056, 5.678], [8.749, 0.893, 5.687], [4.857, 1.945, 1.278], [5.344, 3.347, 9.554], [3.044, 4.521, 0.394], [10.105, 7.217, 9.085], [10.402, 9.482, 6.053], [7.519, 8.475, 9.069], [8.575, 3.571, 10.412], [8.789, 0.04, 8.659], [4.922, 6.328, 9.711], [10.613, 2.19, 7.626], [3.022, 5.185, 3.001], [3.071, 0.48, 9.478], [8.332, 5.275, 4.314], [0.894, 1.339, 4.592], [9.305, 10.142, 3.26], [3.812, 10.415, 2.153], [1.785, 8.05, 7.292], [6.253, 0.041, 7.477], [0.661, 5.505, 10.555], [10.55, 3.956, 5.607], [4.941, 2.286, 6.581], [7.322, 1.304, 10.223], [2.764, 7.034, 5.053], [0.069, 2.083, 10.191], [0.27, 7.362, 1.965], [7.131, 3.333, 5.329], [6.037, 7.677, 1.328], [2.8, 8.166, 9.732], [5.399, 8.165, 4.344], [6.239, 0.261, 4.901], [5.183, 7.748, 7.265], [8.802, 5.593, 1.35], [5.5, 5.476, 4.462], [3.176, 7.35, 1.646], [10.027, 2.269, 2.458], [1.101, 0.037, 1.525], [5.191, 9.721, 10.318], [7.452, 8.56, 5.929], [7.932, 2.814, 7.688], [4.757, 5.125, 7.332], [1.361, 9.302, 3.693], [7.53, 5.827, 9.727], [0.049, 6.712, 4.818], [3.651, 0.688, 4.494], [9.984, 4.713, 8.046], [8.156, 7.657, 3.315], [9.141, 9.226, 0.67], [0.614, 9.876, 9.261], [5.764, 4.542, 1.537], [4.895, 2.945, 3.742], [1.746, 0.507, 7.156], [7.522, 5.957, 6.73], [6.806, 0.035, 2.208], [7.467, 2.715, 2.164], [0.421, 4.865, 2.818]], "Sn": [[6.983, 6.882, 4.852], [6.782, 10.33, 9.308], [5.551, 9.357, 6.037], [9.115, 2.025, 9.148], [6.909, 1.602, 6.342], [9.58, 9.07, 9.431], [9.669, 6.296, 3.136], [1.757, 5.864, 1.453], [9.479, 5.459, 9.927], [1.143, 8.268, 5.403], [6.453, 6.685, 8.321], [3.809, 4.504, 9.145], [10.636, 9.32, 2.067], [2.171, 0.4, 3.24], [6.466, 2.927, 0.364], [2.446, 9.661, 8.37], [10.691, 0.727, 6.239], [8.669, 4.309, 6.347], [4.414, 7.916, 0.169], [4.625, 3.998, 5.628], [1.096, 4.0, 7.287], [5.227, 0.773, 3.176], [3.874, 3.608, 2.051]], "Zn": [[4.033, 7.048, 3.485], [3.463, 6.778, 6.914], [0.726, 1.946, 1.173], [1.667, 5.401, 4.525], [9.142, 3.684, 1.617], [0.383, 3.059, 3.865], [1.508, 1.506, 9.073], [8.467, 1.043, 2.639], [6.723, 4.017, 3.454], [3.934, 0.375, 0.369], [7.362, 8.951, 2.007], [3.469, 1.049, 6.405], [6.845, 6.035, 0.853], [1.308, 6.977, 9.107], [8.669, 9.696, 5.019]]}}, "structure_relaxed_by_dft": {"cubic_cell_side_angstrom": 10.717, "positions_angstrom": {"O": [[2.243, 5.577, 8.103], [2.229, 2.37, 2.376], [2.482, 3.071, 8.406], [3.772, 9.846, 6.766], [2.535, 4.036, 5.668], [8.736, 0.908, 5.648], [4.851, 1.939, 1.273], [5.351, 3.344, 9.528], [3.037, 4.505, 0.39], [10.081, 7.204, 9.065], [10.372, 9.464, 6.058], [7.5, 8.454, 9.036], [8.567, 3.567, 10.393], [8.777, 0.045, 8.616], [4.89, 6.32, 9.699], [10.587, 2.196, 7.612], [3.009, 5.173, 3.0], [3.072, 0.482, 9.463], [8.323, 5.262, 4.303], [0.898, 1.327, 4.585], [9.295, 10.106, 3.242], [3.82, 10.381, 2.16], [1.775, 8.035, 7.287], [6.242, 0.043, 7.462], [0.657, 5.477, 10.532], [10.541, 3.952, 5.589], [4.939, 2.284, 6.58], [7.313, 1.299, 10.207], [2.757, 7.025, 5.048], [0.059, 2.057, 10.181], [0.278, 7.345, 1.956], [7.111, 3.336, 5.321], [6.024, 7.672, 1.338], [2.786, 8.152, 9.725], [5.385, 8.167, 4.33], [6.238, 0.262, 4.89], [5.173, 7.732, 7.241], [8.787, 5.592, 1.345], [5.486, 5.478, 4.457], [3.155, 7.338, 1.646], [10.016, 2.254, 2.456], [1.125, 0.029, 1.516], [5.177, 9.702, 10.292], [7.438, 8.55, 5.923], [7.923, 2.814, 7.668], [4.774, 5.112, 7.333], [1.351, 9.285, 3.695], [7.504, 5.814, 9.715], [0.038, 6.705, 4.81], [3.657, 0.67, 4.505], [9.971, 4.716, 8.026], [8.133, 7.641, 3.305], [9.126, 9.205, 0.651], [0.612, 9.855, 9.253], [5.739, 4.539, 1.535], [4.888, 2.939, 3.739], [1.735, 0.504, 7.151], [7.512, 5.948, 6.718], [6.801, 0.046, 2.207], [7.462, 2.725, 2.161], [0.41, 4.846, 2.804]], "Sn": [[6.966, 6.879, 4.843], [6.769, 10.31, 9.292], [5.535, 9.349, 6.022], [9.096, 2.023, 9.13], [6.9, 1.602, 6.33], [9.555, 9.056, 9.39], [9.651, 6.286, 3.127], [1.75, 5.844, 1.449], [9.456, 5.454, 9.907], [1.134, 8.257, 5.402], [6.422, 6.652, 8.306], [3.801, 4.49, 9.13], [10.628, 9.303, 2.043], [2.179, 0.388, 3.247], [6.461, 2.925, 0.364], [2.443, 9.643, 8.362], [10.669, 0.728, 6.228], [8.658, 4.309, 6.33], [4.4, 7.911, 0.183], [4.627, 3.993, 5.621], [1.099, 3.989, 7.274], [5.223, 0.782, 3.174], [3.87, 3.604, 2.05]], "Zn": [[4.019, 7.046, 3.478], [3.453, 6.777, 6.908], [0.736, 1.935, 1.169], [1.661, 5.392, 4.526], [9.14, 3.678, 1.616], [0.402, 3.049, 3.851], [1.497, 1.493, 9.059], [8.456, 1.045, 2.657], [6.721, 4.028, 3.443], [3.918, 0.375, 0.376], [7.359, 8.949, 2.0], [3.459, 1.062, 6.416], [6.833, 6.03, 0.867], [1.302, 6.963, 9.09], [8.649, 9.682, 5.001]]}}, "run_times": ["melt and quench on the learned potential PET-MAD-S 1.6 (with VASP's single points, to correct its pressure), 6 runs (99 to 101 atoms): 3,324 to 4,119 s each on 16 vCPUs (AMD EPYC).", "r²SCAN+rVV10 relaxation in VASP, 6 runs (99 to 101 atoms): 635 to 1,313 s each on 16 vCPUs (AMD EPYC, Intel Xeon).", "r²SCAN response to a field in VASP, 4 runs (99 to 101 atoms): 1,881 to 3,134 s each on 16 vCPUs (AMD EPYC).", "r²SCAN+rVV10 force constants in VASP, 4 runs (99 to 101 atoms): 1,246 to 2,070 s each on 16 vCPUs (AMD EPYC, Intel Xeon).", "r²SCAN+rVV10 elastic constants in VASP, 6 runs (99 to 101 atoms): 2,087 to 3,392 s each on 16 vCPUs (AMD EPYC, Intel Xeon).", "HSE06 levels in VASP, 4 runs (99 to 101 atoms): 246 to 290 s each on 16 vCPUs (AMD EPYC).", "r²SCAN optical spectrum in VASP, 4 runs (99 to 101 atoms): 1,134 to 2,842 s each on 16 vCPUs (AMD EPYC)."]}